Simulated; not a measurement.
{"formula": "Ag3NbI2F6", "space_group": "C2/m", "property": "Bader charges", "method": {"name": "r²SCAN, with Bader's analysis of the density", "program": "our DFT code", "known_error": "In our tests on over 100 crystals, our DFT code's and VASP's mean charges of an element differed by 0.01 e in the median, and by about 0.3 e at most, in perchlorates, where our DFT code's match a calculation with all the electrons."}, "notes": ["Sites are numbered by element in the order of the structure's list, and are given only where an element's atoms differ by 0.05 e or more.", "A Bader charge is not an oxidation state: in a salt it's usually smaller, and in an alloy it also counts how the atoms share the space.", "Our own script averages the atoms' charges, and gives any maximum of the density on a bond between two like atoms of a non-metal or metalloid to those atoms.", "The values leave out spin–orbit coupling.", "The remaining notes are on the crystal's structure and ground state.", "r²SCAN puts Cu's and Ag's filled d levels too high, so such a compound's gap is typically 1 to 2 eV too narrow, and can close."], "structure": {"cell": {"a": 14.215, "b": 7.367, "c": 4.847, "beta": 92.48}, "sites": [["Ag", "2a", 0, 0, 0], ["Ag", "4f", 0.25, 0.25, 0.5], ["Nb", "2d", 0, 0.5, 0.5], ["I", "4i", 0.1884, 0, 0.1261], ["F", "4i", 0.388, 0, 0.7033], ["F", "8j", 0.0544, 0.3149, 0.7315]], "relaxed_in": "r²SCAN", "starting_structure": "a calculated one from the Alexandria database"}, "values": {"mean_charges_e": {"Ag": 0.5, "Nb": 3.15, "I": -0.24, "F": -0.69}, "charges_of_unlike_sites_e": {"Ag1": 0.55, "Ag2": 0.47}, "mean_basin_volumes_Å3": {"Ag": 23.5, "Nb": 8.5, "I": 39.8, "F": 15.7}}, "ground_state": {"method": "r²SCAN", "program": "our DFT code", "energy_above_hull_meV_per_atom": 3, "magnetic_order": "none"}, "run_times": {"this_property": ["Our DFT code, r²SCAN single point with Bader charges (12 atoms, 144 k-points): 29 s on 4 vCPUs (Intel Xeon)."]}}